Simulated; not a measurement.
{"material": "amorphous SiO₂/largely crystalline HfO₂ with an oxide layer of 50% Dy and 50% Sr", "family": "dipole layers between amorphous silica and largely crystalline hafnia", "design": {"dopant": "Dy", "codopant": "Sr", "share": 50}, "added_cations_1e14_per_cm2": {"Dy": 3.63, "Sr": 3.63}, "method": "Learned potentials made this structure. NEP89 quenched the two films, and PET-MAD relaxed them, and then, with every mass set to 25 u, melted the middle of the stack at 5000 K, held it at 3200 K for 4.5 ps, cooled it to 1400 K in 9 ps and then to 100 K, and relaxed it. r²SCAN in our DFT code at 500 eV (PAW, Γ point, dipole correction) then relaxed it for up to 12 steps, towards 0.12 eV/Å. Atoms tagged 0 stayed where the potentials put them, and those tagged 2 moved as one body. The undoped stacks' and crystalline oxides' values were calculated beforehand in our DFT code, with the same PAW files. A threshold shift is the vacuum step of a blank, which is the same stack with a layer of HfO₂, less this stack's. The learned potential is poor for open 4f shells, so it melted Y in place of Dy, and only the DFT relaxation tells the two apart. There Dy is trivalent, with its 4f electrons held in the core, so their levels are left out of the gap.", "check_against_measurements": "This method missed its check: for six elements, differences between mean shifts were 0.32 V off, where 0.25 was allowed and predicting no change gives 0.44. That supports a large change's direction, and not its size. The other quantities are unchecked. Measured with Dy alone, in other stacks: about −0.25 V from a 1 nm cap, of which an unknown share reached the interface (Van Elshocht et al., Journal of Vacuum Science and Technology B 27, 209, 2009). Measured with Sr alone, in other stacks: the most negative of five caps of unknown dose (Kirsch et al., Applied Physics Letters, 2008), whose shifts were 0.25 to 0.6 V in size (Sivasubramani et al., VLSI Symposium 2007).", "limits": "There is no silicon channel, gate metal or fixed charge, and the layer was put at the interface by hand. The potentials have no explicit long-range electrostatics. PET-MAD's energies favour large dipoles more than r²SCAN's do, so it probably exaggerates differences between layers. The slab's free faces can set its gap. The melt's height is fixed by an assumed volume for each oxide, which the added thickness mostly repeats.", "note": "This is one small glass. Its step scatters from glass to glass by 0.6 to 1.2 V, depending on the layer, so only the mean of many is a prediction. A state's shares are as our DFT code divides it among the atoms, and another division would give other shares.", "caution": "Some of these results are doubtful; see the notes after them.", "zero_of_the_shifts": "The blank only adds HfO₂ to HfO₂, which should shift nothing, yet its vacuum step lies 0.26 ± 0.05 V from that of the stack with no layer, for an unknown cause. So the zero of these shifts is unsure by about that much, and those from the blank were mostly more negative than the measured ones.", "threshold_shift_of_all_cells_V": {"mean": -0.905, "standard_error": 0.085, "cells": 127, "mean_from_the_stack_with_no_layer": -0.65}, "r2SCAN": {"vacuum_step_hafnia_less_silica_eV": -1.161, "slab_gap_eV": 4.236, "highest_filled_state_shares": {"Si": 0.02, "O": 0.95, "Hf": 0.02, "Dy": 0.0, "Sr": 0.01}, "lowest_empty_state_shares": {"Si": 0.0, "O": 0.39, "Hf": 0.61, "Dy": 0.0, "Sr": 0.0}, "threshold_shift_V": -0.772, "largest_force_left_eV_per_angstrom": 0.394, "dopants": {"Dy": {"effective_coordination_number": 5.47, "oxygen_bond_angstrom": 2.266, "share_of_its_oxygens_on_Si": 0.25, "share_of_its_oxygens_on_Hf": 0.75}, "Sr": {"effective_coordination_number": 4.11, "oxygen_bond_angstrom": 2.475, "share_of_its_oxygens_on_Si": 0.6, "share_of_its_oxygens_on_Hf": 0.4}}, "Si_O_Si_bridges": 43, "oxygens_on_one_Si": 10, "O_O_bonds": 0}, "structure_from_the_learned_potentials": {"cell_angstrom": [10.5, 10.5, 29.0], "elements": "Si O O O O Si Si O O O Si O Si O O Si Si O Si Si O O O O O O O Si O O Si O O O O O O O Si O Si Si O O Si O Si O O O O Si O O O O Si O O O Si O O Si O O Si O O Si Si Si O Hf Hf O O O O O O O O Hf O Hf O O O O O Hf O Hf O Hf O O O O O Hf Hf O O Hf Hf O O O O O Hf Hf O O O O Hf Hf O O O O Hf Hf O O O O Hf Hf O O Hf Hf O Hf Hf O O O Hf O O Dy Sr O O Dy O Dy Sr O Dy O O O Sr Sr O O", "tags": "000001011011011100101010101100101100001101100101011011011110000110100100221222121111112221212121122121112212111222111122122112111222222112212211111111111111111111", "positions_angstrom": [[2.89, 8.423, 5.686], [7.888, 6.806, 6.035], [8.286, 2.009, 7.013], [9.665, 8.575, 5.538], [4.387, 8.602, 5.111], [7.451, 2.029, 13.174], [6.776, 9.222, 8.568], [4.213, 3.455, 9.71], [0.104, 4.255, 12.29], [8.072, 8.752, 7.704], [8.356, 0.086, 15.077], [0.158, 6.172, 10.512], [1.938, 3.24, 6.754], [7.438, 10.388, 9.528], [3.89, 9.616, 14.47], [9.12, 6.034, 9.828], [1.843, 8.073, 8.228], [3.144, 2.26, 6.274], [6.537, 8.344, 15.382], [1.388, 6.0, 6.228], [6.113, 1.943, 10.401], [4.971, 0.527, 5.521], [1.655, 8.922, 12.429], [1.742, 9.541, 5.329], [8.645, 4.584, 10.476], [8.966, 5.626, 8.223], [8.411, 7.351, 10.324], [9.327, 3.593, 11.525], [0.643, 9.047, 7.686], [0.4, 2.81, 6.449], [0.459, 1.383, 10.01], [2.182, 4.626, 5.991], [3.517, 9.941, 10.718], [8.237, 3.386, 12.704], [7.006, 9.18, 5.276], [5.868, 2.868, 5.966], [1.496, 6.551, 7.76], [10.315, 5.756, 5.931], [2.002, 9.334, 10.948], [5.763, 8.45, 9.623], [8.16, 8.385, 6.11], [6.81, 0.565, 10.851], [7.862, 0.872, 12.038], [10.125, 0.452, 6.059], [8.85, 5.644, 6.599], [1.924, 2.068, 10.344], [0.329, 9.528, 6.149], [1.961, 8.164, 9.809], [4.987, 1.571, 8.025], [9.851, 2.203, 10.864], [1.588, 6.204, 12.937], [9.874, 1.693, 7.03], [0.719, 10.359, 10.532], [5.786, 10.059, 11.616], [2.157, 7.042, 5.251], [4.374, 7.696, 11.796], [4.85, 8.88, 10.893], [2.258, 4.664, 10.799], [8.207, 1.621, 14.539], [5.635, 9.435, 7.441], [4.702, 1.822, 6.432], [6.578, 3.609, 8.327], [3.113, 8.473, 7.304], [1.095, 5.44, 11.637], [9.42, 9.722, 14.192], [1.97, 3.516, 8.338], [2.603, 3.466, 9.805], [10.328, 1.296, 8.515], [8.047, 4.34, 6.135], [5.49, 2.68, 9.107], [7.188, 3.207, 6.857], [5.518, 9.542, 5.828], [3.504, 2.053, 22.061], [0.003, 0.582, 23.454], [1.674, 7.152, 17.938], [6.999, 2.052, 22.066], [5.248, 4.54, 23.831], [5.254, 6.981, 23.882], [5.208, 8.912, 20.111], [5.255, 9.789, 23.827], [8.87, 5.611, 19.072], [3.973, 5.468, 14.739], [8.675, 3.373, 20.254], [3.273, 9.881, 19.735], [5.066, 3.062, 16.329], [10.437, 4.358, 19.72], [0.0, 4.58, 21.874], [10.498, 7.304, 22.069], [0.008, 9.831, 21.87], [5.323, 8.427, 16.534], [1.756, 9.786, 23.825], [3.601, 4.41, 16.33], [3.501, 4.581, 21.876], [3.371, 4.748, 19.735], [0.001, 2.055, 22.068], [6.974, 4.744, 19.604], [6.982, 3.373, 18.171], [3.502, 7.301, 22.071], [8.749, 4.54, 23.83], [6.552, 5.874, 17.76], [7.006, 7.3, 22.063], [0.015, 9.684, 19.79], [8.517, 6.328, 17.127], [0.329, 8.717, 18.06], [1.756, 1.728, 23.878], [3.504, 0.582, 23.452], [5.249, 2.288, 18.222], [8.747, 6.984, 23.889], [5.155, 5.938, 19.901], [1.952, 3.451, 15.953], [8.997, 0.444, 19.536], [3.508, 9.826, 21.871], [7.002, 5.834, 23.458], [8.75, 3.17, 22.356], [5.218, 3.338, 20.099], [2.207, 8.03, 15.959], [1.762, 0.222, 16.274], [6.864, 9.928, 14.983], [7.0, 0.584, 23.457], [8.751, 8.42, 22.354], [1.588, 0.52, 19.474], [1.749, 4.536, 23.83], [8.755, 9.793, 23.822], [1.496, 5.788, 19.416], [7.237, 9.73, 19.727], [1.751, 8.417, 22.354], [3.884, 0.606, 18.039], [1.802, 8.549, 20.266], [3.372, 8.491, 18.25], [5.249, 1.733, 23.884], [5.25, 3.172, 22.356], [5.254, 8.418, 22.355], [1.745, 6.979, 23.884], [7.002, 9.83, 21.873], [10.497, 5.832, 23.459], [3.474, 9.598, 16.373], [1.766, 3.437, 20.29], [1.752, 3.17, 22.354], [3.498, 5.832, 23.461], [8.489, 4.99, 15.745], [8.749, 1.733, 23.883], [7.003, 4.578, 21.875], [5.331, 7.399, 18.429], [6.562, 0.789, 18.607], [8.861, 8.566, 20.334], [3.481, 7.426, 13.742], [9.542, 8.783, 11.917], [3.415, 3.355, 18.28], [8.013, 7.87, 15.945], [1.792, 1.94, 17.711], [7.122, 8.249, 18.487], [8.568, 1.925, 18.105], [0.251, 4.778, 14.892], [5.916, 2.348, 13.326], [0.214, 9.215, 15.934], [5.991, 7.358, 14.253], [3.49, 5.927, 17.776], [9.061, 0.274, 16.534], [4.079, 0.881, 13.007], [6.382, 4.86, 14.496], [10.452, 3.08, 18.161], [0.149, 6.431, 16.804]]}, "structure_after_r2SCAN": {"cell_angstrom": [10.5, 10.5, 29.0], "elements": "Si O O O O Si Si O O O Si O Si O O Si Si O Si Si O O O O O O O Si O O Si O O O O O O O Si O Si Si O O Si O Si O O O O Si O O O O Si O O O Si O O Si O O Si O O Si Si Si O Hf Hf O O O O O O O O Hf O Hf O O O O O Hf O Hf O Hf O O O O O Hf Hf O O Hf Hf O O O O O Hf Hf O O O O Hf Hf O O O O Hf Hf O O O O Hf Hf O O Hf Hf O Hf Hf O O O Hf O O Dy Sr O O Dy O Dy Sr O Dy O O O Sr Sr O O", "tags": "000001011011011100101010101100101100001101100101011011011110000110100100221222121111112221212121122121112212111222111122122112111222222112212211111111111111111111", "positions_angstrom": [[2.89, 8.423, 5.686], [7.888, 6.806, 6.035], [8.286, 2.009, 7.013], [9.665, 8.575, 5.538], [4.387, 8.602, 5.111], [7.625, 1.872, 13.195], [6.776, 9.222, 8.568], [4.248, 3.458, 9.7], [0.225, 4.171, 12.187], [8.072, 8.752, 7.704], [8.277, -0.362, 14.939], [0.114, 6.124, 10.476], [1.938, 3.24, 6.754], [7.44, 10.369, 9.534], [3.852, 9.166, 14.399], [9.074, 5.939, 9.838], [1.843, 8.073, 8.228], [3.144, 2.26, 6.274], [6.411, 7.962, 15.192], [1.388, 6.0, 6.228], [6.159, 1.925, 10.392], [4.971, 0.527, 5.521], [1.552, 8.884, 12.387], [1.742, 9.541, 5.329], [8.638, 4.476, 10.527], [8.966, 5.626, 8.223], [8.288, 7.199, 10.349], [9.427, 3.487, 11.509], [0.643, 9.047, 7.686], [0.4, 2.81, 6.449], [0.528, 1.358, 9.975], [2.182, 4.626, 5.991], [3.524, 9.912, 10.689], [8.551, 3.188, 12.851], [7.006, 9.18, 5.276], [5.868, 2.868, 5.966], [1.496, 6.551, 7.76], [10.315, 5.756, 5.931], [2.028, 9.308, 10.953], [5.77, 8.462, 9.626], [8.16, 8.385, 6.11], [6.796, 0.527, 10.867], [7.93, 0.776, 11.995], [10.125, 0.452, 6.059], [8.85, 5.644, 6.599], [1.951, 2.089, 10.33], [0.329, 9.528, 6.149], [1.95, 8.133, 9.805], [4.987, 1.571, 8.025], [9.89, 2.101, 10.849], [1.588, 6.178, 12.856], [9.874, 1.693, 7.03], [0.788, 10.34, 10.448], [5.778, 10.034, 11.653], [2.157, 7.042, 5.251], [4.31, 7.624, 11.683], [4.832, 8.872, 10.894], [2.32, 4.722, 10.715], [8.207, 1.235, 14.56], [5.635, 9.435, 7.441], [4.702, 1.822, 6.432], [6.578, 3.609, 8.327], [3.113, 8.473, 7.304], [1.122, 5.424, 11.558], [9.243, 9.302, 13.951], [1.97, 3.516, 8.338], [2.642, 3.467, 9.788], [10.328, 1.296, 8.515], [8.047, 4.34, 6.135], [5.513, 2.662, 9.114], [7.188, 3.207, 6.857], [5.518, 9.542, 5.828], [3.357, 1.224, 21.722], [-0.144, -0.246, 23.115], [1.505, 6.478, 17.658], [6.852, 1.224, 21.726], [5.101, 3.711, 23.492], [5.107, 6.152, 23.543], [5.077, 8.125, 19.788], [5.108, 8.961, 23.488], [8.658, 4.879, 18.812], [4.063, 4.902, 14.498], [8.537, 2.577, 19.892], [3.094, 9.129, 19.476], [4.712, 1.996, 15.934], [10.26, 3.676, 19.391], [-0.147, 3.752, 21.535], [10.351, 6.475, 21.73], [-0.138, 9.003, 21.531], [5.202, 7.854, 16.341], [1.609, 8.958, 23.486], [3.601, 3.726, 15.996], [3.354, 3.752, 21.536], [3.193, 4.055, 19.431], [-0.146, 1.226, 21.729], [6.776, 3.964, 19.277], [6.788, 2.622, 17.791], [3.355, 6.473, 21.732], [8.602, 3.711, 23.49], [6.34, 5.129, 17.468], [6.859, 6.471, 21.723], [-0.152, 8.952, 19.457], [8.3, 5.836, 16.952], [0.177, 8.071, 17.689], [1.609, 0.9, 23.538], [3.357, -0.246, 23.113], [5.131, 1.491, 17.897], [8.6, 6.156, 23.55], [4.984, 5.165, 19.619], [1.898, 2.908, 15.679], [8.813, -0.303, 19.316], [3.361, 8.998, 21.531], [6.855, 5.005, 23.119], [8.603, 2.341, 22.017], [5.126, 2.508, 19.803], [2.091, 7.435, 15.709], [1.638, -0.345, 16.098], [6.73, 9.59, 14.926], [6.854, -0.244, 23.117], [8.604, 7.591, 22.014], [1.425, -0.218, 19.214], [1.602, 3.708, 23.491], [8.608, 8.964, 23.482], [1.349, 5.063, 19.123], [7.102, 8.933, 19.411], [1.604, 7.589, 22.014], [3.726, -0.108, 17.902], [1.613, 7.757, 19.916], [3.224, 7.774, 17.995], [5.102, 0.904, 23.545], [5.104, 2.343, 22.017], [5.108, 7.589, 22.016], [1.598, 6.15, 23.544], [6.855, 9.001, 21.534], [10.35, 5.004, 23.12], [3.313, 9.002, 16.231], [1.611, 2.649, 19.89], [1.605, 2.342, 22.015], [3.352, 5.003, 23.122], [8.234, 4.559, 15.522], [8.602, 0.904, 23.544], [6.856, 3.749, 21.535], [5.141, 6.65, 18.139], [6.442, -0.007, 18.278], [8.736, 7.768, 19.987], [3.488, 7.062, 13.597], [9.555, 8.764, 11.627], [3.399, 2.713, 17.953], [7.862, 7.379, 15.681], [1.688, 1.346, 17.555], [7.016, 7.41, 18.188], [8.437, 1.228, 17.906], [-0.039, 4.059, 14.828], [6.126, 2.342, 13.242], [0.156, 8.651, 15.571], [5.875, 7.131, 13.938], [3.34, 5.253, 17.461], [9.041, -0.351, 16.369], [4.363, 0.806, 13.658], [6.447, 4.783, 13.919], [10.298, 2.444, 17.782], [-0.043, 5.736, 16.618]]}, "notes_on_the_results": {"known_limit": "Where our DFT code holds a lanthanide's 4f shell in the core, it uses pslibrary's PAW files with an added f projector. That projector was set by agreement with VASP, so a repeat in VASP isn't wholly independent. "}, "run_times": ["melt and quench of 2 cells with the learned potential PET-MAD, 64 runs (162 atoms): 2,756 to 5,917 s each on 4 vCPUs (AMD EPYC, Intel Xeon).", "r²SCAN relaxation in our DFT code, 128 runs (162 atoms): 117 to 657 s each on 16 vCPUs (AMD EPYC, Intel Xeon).", "HSE06 single point in our DFT code, 3 runs (162 atoms): 577 to 1,061 s each on 16 vCPUs (AMD EPYC, Intel Xeon)."]}